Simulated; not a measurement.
{"formula": "LaTiSn", "space_group": "P4/nmm", "property": "magnetic ground state among collinear orders", "method": {"name": "r²SCAN", "program": "dft", "known_error": "On metals with no moment on V to Ni or in an f shell in our tests, it told rightly whether a magnet has a net moment or is an antiferromagnet in 4 of 7, gave moments to 7 of 18 that have no magnetic order, and made weak magnets' moments several times too large. Its competing phases and elements may have used any of our builds. Put on one zero, their energies agreed within 0.13 meV per atom in nine of ten, but about one magnetic run in fifty ended in another state."}, "notes": ["The moments are spins alone, and a site's is that within a sphere whose radius is about 0.4 of its atom's shortest bond.", "The values with spin–orbit coupling rest on a further run, with no atom moved and the spins started along c. All the others leave it out.", "The polarisation is averaged over about 0.1 eV.", "r²SCAN can give a metal moments that are too large, or that the real one lacks, and can choose the wrong order."], "caution": "Some of these results are doubtful; see the notes after them.", "structure": {"origin_choice": 2, "cell": {"a": 4.38, "c": 8.525}, "sites": [["La", "2c", 0.25, 0.25, 0.3519], ["Ti", "2a", 0.75, 0.25, 0], ["Sn", "2c", 0.25, 0.25, 0.7755]], "relaxed_in": "r²SCAN", "starting_structure": "a calculated one from the Alexandria database"}, "values": {"magnetic_order": "ferrimagnetic", "kind_of_order_is_decided_in_this_method": true, "net_moment_μB_per_formula_unit": 0.36, "magnetisation_T": 0.051, "site_moments_μB": {"La": [0.25, -0.28], "Ti": [1.05, -1.01], "Sn": [0.03, -0.03, -0.08]}, "spin_polarisation_at_fermi_level_percent": 9, "with_spin_orbit": {"sizes_of_spin_moments_μB": {"La": 0.26, "Ti": 1.0}, "net_spin_moment_μB_per_formula_unit": 0.38}, "without_it_on_the_same_k_points": {"sizes_of_spin_moments_μB": {"La": 0.26, "Ti": 1.0}, "net_spin_moment_μB_per_formula_unit": 0.38}, "list_of_orders": [{"order": "parallel spins", "energy_meV_per_magnetic_atom": 0}, {"order": "the ground state's order (spins opposed in none of the Ti–Ti pairs at 3.10 Å, none at 4.38 Å and half at 8.53 Å)", "energy_meV_per_magnetic_atom": 32}, {"order": "spins opposed in half of the Ti–Ti pairs at 3.10 Å, all at 4.38 Å and none at 8.53 Å", "energy_meV_per_magnetic_atom": 62}, {"order": "spins opposed in half of the Ti–Ti pairs at 3.10 Å, half at 4.38 Å and all at 8.53 Å", "energy_meV_per_magnetic_atom": 67}, {"order": "spins opposed in all of the Ti–Ti pairs at 3.10 Å, none at 4.38 Å and none at 8.53 Å (0.5 μB on Ti)", "energy_meV_per_magnetic_atom": 206}]}, "ground_state": {"method": "r²SCAN", "program": "dft", "energy_above_hull_meV_per_atom": 71}, "notes_on_the_results": {"notes": ["By their coarse meshes of k-points, the list's energies can be several meV off.", "Spins are parallel out to 6.93 Å, and opposed in half of the Ti–Ti pairs at 8.53 Å and in none at 8.76 Å.", "This is the lowest state found from ten collinear starts. The list's distances and energies, per Ti, are from rougher runs with fewer k-points, on the structure relaxed from parallel spins. With the two compared states relaxed and with the full k-points, this state lies 7.9 meV per Ti below parallel spins. The list leaves out further states, from +70 up.", "In its magnetic order, a distortion shifts atoms by up to 0.01 Å, which is averaged out in the structure that is given."]}}